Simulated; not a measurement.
{"formula": "LiNbOsAl", "space_group": "F-43m", "property": "relaxed structure and formation energy", "method": {"name": "r²SCAN", "program": "dft", "known_error": "On alloys and other crystals with few anions or none in our tests, it missed measured formation enthalpies by 0.05 eV per atom and volumes by 1.5% on average. Its competing phases and elements may have used any of our builds. Put on one zero, their energies agreed within 0.13 meV per atom in nine of ten, but about one magnetic run in fifty ended in another state."}, "notes": ["A learned potential took the relaxation's first steps, and DFT finished it. No distortion of lower symmetry was looked for, except any that an order of spins or orbitals brings, so the crystal may be unstable against one.", "The values with spin–orbit coupling rest on a further run, with no atom moved. All the others leave it out.", "The hull is built from a list of measured and predicted phases of these elements, in the same method. Most of those were relaxed by a learned potential and then loosely by DFT, which in a few left the potential's cell as it was.", "In our tests the cohesive energies of 22 transition metals missed by 0.4 eV per atom on average, and a compound carries its elements' errors in proportion.", "The states at the Fermi level are averaged over about 0.1 eV.", "The formation energy is relative to bcc Li, bcc Nb, hcp Os and fcc Al.", "Our list of phases has no other structure of this formula, so none was compared."], "values": {"formation_energy_eV_per_atom": -0.411, "energy_above_hull_meV_per_atom": 0, "cohesive_energy_eV_per_atom": 5.34, "band_gap_eV": 0.0, "states_at_fermi_level_per_eV_per_atom": 0.68, "unenhanced_sommerfeld_coefficient_mJ_per_K2_per_mol_of_atoms": 1.6, "density_g_per_cm3": 9.05, "volume_Å3_per_atom": 14.55, "magnetic_order": "none", "formation_energy_with_spin_orbit_eV_per_atom": -0.408, "band_gap_with_spin_orbit_eV": 0.0, "states_at_fermi_level_with_spin_orbit_per_eV_per_atom": 0.68, "dimensions_of_bonding": 3, "is_polar": false, "nearest_neighbours_Å": {"Li–Al": 2.66, "Li–Nb": 2.66, "Nb–Os": 2.66}, "neighbours": {"Li": "4 Nb at 2.66 Å, 4 Al at 2.66 Å and 6 Os at 3.08 Å", "Nb": "4 Os at 2.66 Å, 4 Li at 2.66 Å and 6 Al at 3.08 Å", "Os": "4 Nb at 2.66 Å, 4 Al at 2.66 Å and 6 Li at 3.08 Å", "Al": "4 Li at 2.66 Å, 4 Os at 2.66 Å and 6 Nb at 3.08 Å"}, "lowest_mixture_of_other_formulas": [{"formula": "Os2NbAl", "space_group": "Fm-3m", "share_of_atoms": 0.357, "formation_energy_eV_per_atom": -0.557, "structure_is_from": "the Materials Project"}, {"formula": "Nb2OsAl3", "space_group": "P6_3/mmc", "share_of_atoms": 0.321, "formation_energy_eV_per_atom": -0.505, "structure_is_from": "OQMD"}, {"formula": "Li", "share_of_atoms": 0.25}, {"formula": "Nb3Os", "space_group": "Pm-3n", "share_of_atoms": 0.071, "formation_energy_eV_per_atom": -0.308, "structure_is_from": "the Materials Project"}], "energy_above_that_mixture_meV_per_atom": -28}, "structure": {"cell": {"a": 6.152}, "sites": [["Li", "4a", 0, 0, 0], ["Nb", "4c", 0.25, 0.25, 0.25], ["Os", "4b", 0.5, 0.5, 0.5], ["Al", "4d", 0.75, 0.75, 0.75]], "relaxed_in": "r²SCAN", "before_relaxation": {"source": "a calculated one from the Open Quantum Materials Database", "space_group": "F-43m", "cell": {"a": 6.173}, "sites": [["Li", "4a", 0, 0, 0], ["Nb", "4c", 0.25, 0.25, 0.25], ["Os", "4b", 0.5, 0.5, 0.5], ["Al", "4d", 0.75, 0.75, 0.75]]}}, "notes_on_the_results": {"notes": ["The relaxed crystal is itself among the listed phases, one from Alexandria.", "No lower state came from starting with parallel or opposed spins."]}, "run_times": {"relaxation_and_ground_state": ["The learned potential PET-MAD, first guess at the structure, which DFT may not use (4 atoms): 12 s on 4 vCPUs (Intel Xeon).", "r²SCAN single point, 7 runs: from 4 s (4 atoms, 8×8×8 k-mesh, light settings) to 19 s (8 atoms, 256 k-points, spin-polarised, light settings) on 4 vCPUs (Intel Xeon), summing to 65 s.", "r²SCAN relaxation, 2 runs (4 atoms, 4 steps): 7 s (9×9×9 k-mesh) and 13 s (15×15×15 k-mesh) on 4 vCPUs (Intel Xeon).", "r²SCAN single point with band energies (4 atoms, 9×9×9 k-mesh, bands at 132 k-points): 10 s on 4 vCPUs (Intel Xeon).", "r²SCAN single point with density of states (4 atoms, 13×13×13 k-mesh): 9 s on 4 vCPUs (Intel Xeon).", "r²SCAN+SOC single point with density of states (4 atoms, 13×13×13 k-mesh): 11 s on 16 vCPUs (Intel Xeon).", "Together these used 11 vCPU-minutes."]}}